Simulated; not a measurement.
{"formula": "K2PdF4", "space_group": "C2/m", "property": "relaxed structure and formation energy", "method": {"name": "r²SCAN", "program": "dft", "known_error": "On oxides and halides in our tests, it missed measured formation enthalpies by 0.07 eV per atom and volumes by 1% on average. Its competing phases and elements may have used one too. Put on one zero, their energies agreed within 0.13 meV per atom in nine of ten, but about one magnetic run in fifty ended in another state."}, "notes": ["A learned potential took the relaxation's first steps, and DFT finished it. No distortion of lower symmetry was looked for, except any that an order of spins or orbitals brings, so the crystal may be unstable against one.", "The hull is built from a list of measured and predicted phases of these elements, in the same method. Most of those were relaxed by a learned potential and then loosely by DFT, which in a few left the potential's cell as it was.", "In our tests the cohesive energies of 22 transition metals missed by 0.4 eV per atom on average, and a compound carries its elements' errors in proportion.", "The formation energy is relative to bcc K, fcc Pd (ferromagnetic in r²SCAN, unlike the real metal; the moments lower it by about 10 meV per atom) and F₂ molecules.", "In our tests on compounds of Rh, Ir, Pd, Pt or Au with oxygen or a halogen, the gap in r²SCAN was typically 30 to 50% narrower than HSE06's, which may itself be too wide."], "structure": {"cell": {"a": 9.47, "b": 5.909, "c": 4.292, "beta": 91.38}, "sites": [["K", "4i", 0.3484, 0, 0.2787], ["Pd", "2a", 0, 0, 0], ["F", "8j", 0.1078, 0.2394, 0.2209]], "relaxed_in": "r²SCAN", "before_relaxation": {"source": "a calculated one from the Materials Project", "space_group": "C2/m", "cell": {"a": 9.447, "b": 5.927, "c": 4.263, "beta": 91.09}, "sites": [["K", "4i", 0.3489, 0, 0.2801], ["Pd", "2a", 0, 0, 0], ["F", "8j", 0.1082, 0.2387, 0.2217]]}}, "values": {"formation_energy_eV_per_atom": -2.387, "energy_above_hull_meV_per_atom": 0, "cohesive_energy_eV_per_atom": 3.72, "band_gap_eV": 2.5, "gap_is_direct": false, "least_direct_gap_eV": 2.57, "density_g_per_cm3": 3.61, "volume_Å3_per_atom": 17.15, "magnetic_order": "none", "dimensions_of_bonding": 3, "is_polar": false, "nearest_neighbours_Å": {"Pd–F": 1.97, "K–F": 2.67}, "neighbours": {"K": "8 F at 2.67 to 2.91 Å [KF₈ cube]", "Pd": "4 F at 1.97 Å [PdF₄ square]", "F": "1 Pd at 1.97 Å and 4 K at 2.67 to 2.91 Å"}, "shortest_distances_of_other_pairs_Å": {"K–K": 3.4, "K–Pd": 3.48}, "lowest_mixture_of_other_formulas": [{"formula": "K3PdF5", "space_group": "P4/mbm", "share_of_atoms": 0.643, "formation_energy_eV_per_atom": -2.487, "structure_is_by_analogy": true}, {"formula": "KPdF3", "space_group": "Pm-3m", "share_of_atoms": 0.357, "formation_energy_eV_per_atom": -2.121, "structure_is_from": "the Materials Project"}], "energy_above_that_mixture_meV_per_atom": -30}, "notes_on_the_results": {"notes": ["Learned potentials relaxed some other structures of this formula and put them higher, and DFT didn't calculate them. The nearest is in space group I4/mmm, and is estimated to lie about 75 meV per atom higher.", "The relaxed crystal is itself among the listed phases, one from the Materials Project, and the Materials Project or the COD lists a sample in its space group.", "No moments survive from a start with parallel spins.", "The band gap is indirect, from the zone-boundary point k = (0.5, 0.5, −0.5) to a point near k = (0.01, 0.48, −0.01). The least direct gap lies at the zone-boundary point k = (0.5, 0.5, 0). Here k is in the reciprocal axes of the conventional cell."]}, "run_times": {"relaxation_and_ground_state": ["r²SCAN single point, 2 runs (7 atoms): 7 s (80 k-points, spin-polarised) and 11 s (320 k-points) on 4 vCPUs (AMD EPYC).", "r²SCAN relaxation (7 atoms, 80 k-points, 5 steps): 9 s on 4 vCPUs (AMD EPYC).", "r²SCAN single point with band energies, 2 runs (7 atoms, 80 k-points): 7 s (bands at 44 k-points) and 10 s (bands at 141 k-points) on 4 vCPUs (AMD EPYC).", "Together these used 2.9 vCPU-minutes."]}}